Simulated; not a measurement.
{"formula": "RbCoF3", "space_group": "Cmcm", "property": "electric field gradients and quadrupole couplings", "method": {"name": "r²SCAN+U (U = 2.3 eV on Co)", "program": "dft", "known_error": "In our tests on 74 crystals, none a known magnet or with a U, 83 quadrupole couplings lay typically 10% from the measured ones, but small ones can be far off, and in four salts with nearly degenerate d orbitals Fe's Mössbauer splittings were mostly 1.6 to 3 times too large."}, "notes": ["The gradients are for atoms at rest. Vzz is the tensor's principal value of largest size. A coupling is the size of eQVzz/h, for the isotope's tabulated quadrupole moment Q (Stone, IAEA, INDC(NDS)-0833, 2021). A site's number counts its element's sites in the structure's order.", "The gradients are those of the magnetic state, whose order, uneven filling of the orbitals or slight distortion can give a site a gradient or an asymmetry that the structure's symmetry forbids. Where it makes a site's atoms differ, the largest is given. An NQR line leaves out the hyperfine field of that order, which would split it.", "The remaining notes are on the crystal's structure and ground state.", "The crystal's structure is within 0.1 Å of space group P6_3/mmc.", "In our tests on five chlorides and bromides, the gap in r²SCAN with a U was up to 1.5 eV too narrow. We have tested no fluoride, whose gap may be several eV too narrow.", "r²SCAN+U can choose the wrong magnetic order, or give one to a crystal that really has none.", "With a U, an order of the d orbitals can distort a crystal far more than it really does."], "caution": "The crystal's structure or ground state is in some doubt; see the notes after the results.", "values": {"sites": {"Rb1": {"Vzz_1e21_V_per_m2": 1.39, "asymmetry": 0.06, "isotope": "87Rb", "quadrupole_coupling_size_MHz": 4.49, "highest_NQR_line_MHz": 2.25}, "Rb2": {"Vzz_1e21_V_per_m2": 0.28, "asymmetry": 0.76, "isotope": "87Rb", "quadrupole_coupling_size_MHz": 0.9, "highest_NQR_line_MHz": 0.491}, "Co1": {"Vzz_1e21_V_per_m2": 9.25, "asymmetry": 0.01, "Vzz_axis": "along c", "isotope": "59Co", "quadrupole_coupling_size_MHz": 93.9, "highest_NQR_line_MHz": 20.1}, "Co2": {"Vzz_1e21_V_per_m2": 9.55, "asymmetry": 0.2, "Vzz_axis": "at 55° to its shortest bond (to F)", "isotope": "59Co", "quadrupole_coupling_size_MHz": 97.0, "highest_NQR_line_MHz": 20.7}, "F1": {"Vzz_1e21_V_per_m2": -5.42, "asymmetry": 0.12}, "F2": {"Vzz_1e21_V_per_m2": 9.41, "asymmetry": 0.18}, "F3": {"Vzz_1e21_V_per_m2": -4.2, "asymmetry": 0.34}, "F4": {"Vzz_1e21_V_per_m2": 9.44, "asymmetry": 0.02}}}, "structure": {"cell": {"a": 5.903, "b": 10.235, "c": 14.494}, "sites": [["Rb", "4c", 0, 0.0007, 0.25], ["Rb", "8f", 0, 0.3323, 0.0937], ["Co", "4a", 0, 0, 0], ["Co", "8f", 0, 0.3339, 0.6549], ["F", "4c", 0, 0.5164, 0.25], ["F", "8f", 0, 0.1654, 0.5801], ["F", "8g", 0.2273, 0.7403, 0.25], ["F", "16h", 0.2492, 0.0843, 0.0788]], "relaxed_in": "r²SCAN+U (U = 2.3 eV on Co)", "starting_structure": "a calculated one from the Materials Project"}, "ground_state": {"method": "r²SCAN+U", "program": "dft", "energy_above_hull_meV_per_atom": 9, "magnetic_order": "ferrimagnetic"}, "notes_on_the_results": {"notes": ["By Löwdin's projections, Co1's d orbitals hold 7.19 electrons, and dxy + dx²−y² − (dxz + dyz)/2 − dz² is +0.32, with z along the axis of Vzz; Co2's d orbitals hold 7.20 electrons, and dxy + dx²−y² − (dxz + dyz)/2 − dz² is +0.35, with z along the axis of Vzz. These counts move charge from anions to cations, so they compare only between sites with like neighbours, and to about 0.03 electron. A positive imbalance makes Vzz more positive, but uneven p orbitals, which aren't counted, often outweigh it.", "The remaining notes are on the crystal's structure and ground state.", "The crystal's relaxation began in space group P6_3/mmc with 30 atoms in the primitive cell, and didn't keep that symmetry.", "The crystal lies 9 meV per atom above another structure of this formula, one built by analogy with a form of NaCoF₃, in space group Pm-3m.", "The electrons with a U may settle in several states, and this is the lowest that a search found in this cell."]}, "run_times": {"this_property": ["r²SCAN+U single point with electric field gradients (30 atoms, 147 k-points, spin-polarised): 59 s on 16 vCPUs (AMD EPYC).", "r²SCAN+U single point (30 atoms, 147 k-points, spin-polarised): 72 s on 16 vCPUs (AMD EPYC).", "Together these used 35 vCPU-minutes."]}}